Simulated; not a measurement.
{"formula": "HfPd6Au5", "space_group": "Cmmm", "property": "Bader charges", "method": {"name": "r²SCAN, with Bader's analysis of the density", "program": "our DFT code", "known_error": "In our tests on over 100 crystals, our DFT code's and VASP's mean charges of an element differed by 0.01 e in the median, and by about 0.3 e at most, in perchlorates, where our DFT code's match a calculation with all the electrons."}, "notes": ["Sites are numbered by element in the order of the structure's list, and are given only where an element's atoms differ by 0.05 e or more.", "A Bader charge is not an oxidation state: in a salt it's usually smaller, and in an alloy it also counts how the atoms share the space.", "Our own script averages the atoms' charges, and gives any maximum of the density on a bond between two like atoms of a non-metal or metalloid to those atoms.", "Electrons between the atoms, as in an electride, count as an atom's unless the density has a maximum there.", "The values leave out spin–orbit coupling."], "structure": {"cell": {"a": 4.115, "b": 12.292, "c": 7.724}, "sites": [["Hf", "2a", 0, 0, 0], ["Pd", "4l", 0, 0.5, 0.2419], ["Pd", "8n", 0, 0.1642, 0.2469], ["Au", "2d", 0, 0, 0.5], ["Au", "4i", 0, 0.3332, 0], ["Au", "4j", 0, 0.3349, 0.5]], "relaxed_in": "r²SCAN", "starting_structure": "a calculated one from the Alexandria database"}, "values": {"mean_charges_e": {"Hf": 1.93, "Pd": -0.13, "Au": -0.23}, "charges_of_unlike_sites_e": {"Pd1": -0.22, "Pd2": -0.09, "Au1": -0.12, "Au2": -0.37, "Au3": -0.13}, "mean_basin_volumes_Å3": {"Hf": 12.1, "Pd": 15.7, "Au": 17.8}}, "ground_state": {"method": "r²SCAN", "program": "our DFT code", "energy_above_hull_meV_per_atom": 0, "magnetic_order": "none"}, "run_times": {"this_property": ["Our DFT code, r²SCAN single point with Bader charges (12 atoms, 432 k-points): 44 s on 4 vCPUs (AMD EPYC)."]}}